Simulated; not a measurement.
{"formula": "ZrGeO4", "space_group": "I4_1/a", "property": "the elastic constants, and the bulk, shear and Young's moduli", "method": {"name": "small strains, starting from the crystal as relaxed in LAK", "program": "VASP 6.6.1", "run_in": "LAK", "as_run": ["VASP strained the relaxed crystal, in LAK."], "in_general": "The cell is strained slightly along each independent direction, its atoms are relaxed, and the elastic constants are read from the stresses, in the ground state's own method and magnetic order. The moduli are Hill's means for a dense polycrystal at 0 K. They say how a perfect crystal gives at first, and nothing of when it yields or breaks. Our DFT code, VASP or ABINIT gives the forces and stresses, and our own scripts fit the constants to them. Outside our DFT code they also relax the atoms, and they correct VASP's stress for its cutoff."}, "notes": ["VASP strained the relaxed crystal, in LAK."], "structure": {"origin_choice": 2, "cell": {"a": 4.909, "c": 10.73}, "sites": [["Zr", "4a", 0, 0.25, 0.125], ["Ge", "4b", 0, 0.25, 0.625], ["O", "16f", 0.1726, 0.0169, 0.2943]], "relaxed_in": "LAK", "starting_structure": "a measured one from the Crystallography Open Database"}, "values": {"bulk_modulus_in_GPa": 218, "shear_modulus_in_GPa": 92, "Young's_modulus_in_GPa": 241}, "notes_on_the_results": {"notes": ["Elastic constants in GPa (atoms relaxed under strains of about 1%, x along a and y in the plane of a and b): C₁₁ = 410, C₁₂ = 170, C₁₃ = 136, C₃₃ = 292, C₄₄ = 70.4, C₆₆ = 110, C₁₆ = 17.3.", "A polycrystal, by Hill's mean: bulk modulus 218 GPa, shear modulus 91.8 GPa, Young's modulus 241 GPa, Poisson's ratio 0.32."]}, "run_times": {"this_calculation": ["The learned potential PET-OMat, finite-difference Hessian to precondition DFT's relaxation, 5 runs (12 atoms): 10 to 12 s each on 4 vCPUs (AMD EPYC), summing to 58 s.", "VASP, LAK relaxation in a fixed cell for the elastic constants, 5 runs (12 atoms, 144 k-points): from 93 s (2 steps) to 7.5 min (5 steps) on 16 vCPUs, summing to 22 min.", "Together these used 6.0 vCPU-hours."]}}